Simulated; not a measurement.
{"formula": "NH4F", "space_group": "P-43m", "property": "orbital make-up of the electronic states", "method": {"name": "r²SCAN+rVV10, with Löwdin's projections of the states", "program": "our DFT code", "known_error": "In our tests on 61 crystals, our DFT code and VASP agreed within 0.05 eV on a centre and 1 point on a share nine times in ten, but another choice of orbitals often changes a share by 10 to 60% of itself, and typically moves a centre by 0.1 eV, or by 0.3 for an early metal's d and 0.7 for a metal's p."}, "notes": ["Our DFT code projects the states on free atoms' orbitals, made orthogonal by Löwdin's method, and our own script averages over energy, so counts and shares are approximate.", "A shell's centre is the mean energy of the middle 80% of its filled states, over all its element's atoms, and its marks are the means around their 10% and 90% points. Its count includes its share of the bonds, so a formally empty shell has one too.", "What a shell has below the lowest energy that is counted, as in the 2s bands of N, O and F, is left out, so its count can be short.", "Energies are from the valence-band top, and states are counted down to −12 eV. A shell may have gaps between its marks, so its centre is a mean and needn't be a level. Weight in a distant band can pull a mark far out, and the centre too.", "The shares of the highest filled and the lowest empty state are means over any states that are degenerate with them. Those within 0.3 eV can differ, since a flatter band nearby can outweigh that state.", "The remaining notes are on the crystal's structure and ground state.", "In a crystal of molecules, the gap in r²SCAN+rVV10 was typically 35 to 45% narrower than by G₀W₀ in our tests."], "caution": "Some of these results are doubtful; see the notes after them.", "structure": {"cell": {"a": 3.241}, "sites": [["N", "1a", 0, 0, 0], ["H", "4e", 0.1847, 0.1847, 0.1847], ["F", "1b", 0.5, 0.5, 0.5]], "relaxed_in": "r²SCAN+rVV10", "starting_structure": "a calculated one from the Materials Cloud three-dimensional crystals database, as copied in the data set Massive Atomic Diversity"}, "values": {"filled_shells": {"N 2p": {"electrons_per_atom": 4.2, "centre_eV": -5.53, "lower_mark_eV": -6.3, "upper_mark_eV": -2.9}, "H 1s": {"electrons_per_atom": 0.5, "centre_eV": -5.63, "lower_mark_eV": -6.4, "upper_mark_eV": -4.6}, "F 2p": {"electrons_per_atom": 5.7, "centre_eV": -0.53, "lower_mark_eV": -1.6, "upper_mark_eV": -0.2}}, "shares_within_0.3_eV_of_the_valence_band_top_percent": {"F 2p": 91, "N 2p": 8, "the rest": 1}, "shares_within_0.3_eV_of_the_conduction_band_bottom_percent": {"H 1s": 56, "F 2p": 1, "N 2p": 1, "the rest": 42}, "shares_of_the_highest_filled_state_percent": {"F 2p": 91, "N 2p": 8, "the rest": 1}, "shares_of_the_lowest_empty_state_percent": {"H 1s": 56, "the rest": 44}}, "ground_state": {"method": "r²SCAN+rVV10", "program": "our DFT code", "energy_above_hull_meV_per_atom": 0, "magnetic_order": "none"}, "notes_on_the_results": {"notes": ["The rest of the states lies in shells that aren't named, such as most elements' outer s, or in no orbital, as between the atoms. At the conduction-band bottom it is so large that the named shells are a poor description."]}, "run_times": {"this_property": ["Our DFT code, r²SCAN+rVV10 single point with density of states (6 atoms, 8×8×8 k-mesh, 17×17×17 k-mesh for the density of states): 6 s on 4 vCPUs (AMD EPYC)."]}}